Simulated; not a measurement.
{"formula": "AgV6O15", "space_group": "P-1", "property": "Bader charges", "method": {"name": "r²SCAN+U (U = 1 eV on V), with Bader's analysis of the density", "program": "our DFT code", "known_error": "In our tests on over 100 crystals, our DFT code's and VASP's mean charges of an element differed by 0.01 e in the median, and by about 0.3 e at most, in perchlorates, where our DFT code's match a calculation with all the electrons."}, "notes": ["Sites are numbered by element in the order of the structure's list, and are given only where an element's atoms differ by 0.05 e or more.", "A Bader charge is not an oxidation state: in a salt it's usually smaller, and in an alloy it also counts how the atoms share the space.", "Our own script averages the atoms' charges, and gives any maximum of the density on a bond between two like atoms of a non-metal or metalloid to those atoms.", "Electrons between the atoms, as in an electride, count as an atom's unless the density has a maximum there.", "The remaining notes are on the crystal's structure and ground state.", "r²SCAN+U can choose the wrong magnetic order, or give one to a crystal that really has none."], "caution": "The crystal's structure or ground state is in some doubt; see the notes after the results.", "values": {"mean_charges_e": {"Ag": 0.89, "V": 2.3, "O": -0.98}, "charges_of_unlike_sites_e": {"O1": -0.77, "O2": -0.8, "O3": -1.11, "O4": -1.09, "O5": -1.12, "O6": -1.16, "O7": -0.76, "O8": -0.99, "O9": -0.83, "O10": -1.17, "O11": -1.13, "O12": -1.09, "O13": -1.11, "O14": -0.8, "O15": -0.76}, "mean_basin_volumes_Å3": {"Ag": 18.3, "V": 6.7, "O": 13.4}}, "structure": {"cell": {"a": 7.174, "b": 7.91, "c": 10.066, "alpha": 70.26, "beta": 90.02, "gamma": 76.86}, "sites": [["Ag", "2i", 0.2495, 0.0021, 0.4031], ["V", "2i", 0.079, 0.6773, 0.896], ["V", "2i", 0.1052, 0.5781, 0.5887], ["V", "2i", 0.1914, 0.2351, 0.8804], ["V", "2i", 0.3079, 0.7685, 0.1156], ["V", "2i", 0.394, 0.4233, 0.4099], ["V", "2i", 0.4183, 0.3206, 0.1052], ["O", "2i", 0.0146, 0.876, 0.7763], ["O", "2i", 0.0491, 0.7993, 0.5247], ["O", "2i", 0.0666, 0.7322, 0.0746], ["O", "2i", 0.1179, 0.5285, 0.776], ["O", "2i", 0.1285, 0.4859, 0.426], ["O", "2i", 0.1575, 0.3758, 0.0546], ["O", "2i", 0.1957, 0.2191, 0.7277], ["O", "2i", 0.2501, 1.0003, 0.0011], ["O", "2i", 0.3058, 0.7784, 0.2723], ["O", "2i", 0.3418, 0.6371, 0.9403], ["O", "2i", 0.3706, 0.5173, 0.5724], ["O", "2i", 0.3826, 0.47, 0.2231], ["O", "2i", 0.4327, 0.2681, 0.9253], ["O", "2i", 0.4489, 0.202, 0.4748], ["O", "2i", 0.4546, 0.1215, 0.2238]], "relaxed_in": "r²SCAN+U (U = 1 eV on V)", "starting_structure": "a calculated one from the Materials Project"}, "ground_state": {"method": "r²SCAN+U", "program": "our DFT code", "energy_above_hull_meV_per_atom": 4, "magnetic_order": "ferromagnetic", "kind_of_order_is_decided_in_this_method": false}, "notes_on_the_results": {"notes": ["The remaining notes are on the crystal's structure and ground state.", "The magnetic order is undecided, since the lowest states are too close to rank with confidence.", "The ground state's Fermi level lies about 0.5 eV above a gap of about 0.8 eV, with 2 electrons between them for every 44 atoms.", "The crystal comes out as a metal with its U, which suits insulators: a U favours moments, and an order of charges or orbitals that would open a gap can be missed."]}, "run_times": {"this_property": ["Our DFT code, r²SCAN+U single point with Bader charges (44 atoms, 192 k-points, spin-polarised): 2.5 min on 32 vCPUs (AMD EPYC)."]}}